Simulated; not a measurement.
{"film": "amorphous InGaZnO₄ (cooled at 270 K/ps)", "defect": "one N in place of an O", "series": "N atoms in place of O in amorphous InGaZnO₄ (cooled at 270 K/ps), from site to site", "method": "Plane-wave PAW DFT in our DFT code, at the one k-point (¼, ¼, ¼) and at the film's own fixed lattice. r²SCAN found the structures, with the middle of a smooth cutoff at 330 eV in the searches and then at 540 eV. HSE06, DD-PBE0 and HISS are single points at those structures, at 510 eV. DD-PBE0 has 1/ε∞ = 0.279 of exact exchange, by the film's calculated ε∞, and HISS is a double range-separated hybrid. An even number of electrons was relaxed without spin, and then tested for a lower magnetic state in r²SCAN, but not in the hybrids. \"HSE06, relaxed\" is no single point, but has each structure converged again in HSE06. At each charge DFT relaxed starting structures about the site. Where a first round of those gave a form of the wanted sort, with an even number of electrons, a learned potential proposed more. The lowest form of that sort was taken, which needn't be the lowest in the cell. Where hops were searched, it then settled, step by step, into any lower minimum that it reaches with its charge kept, either over less than 0.2 eV or, if that minimum is no hop away, by a way no higher than its lowest hop. The film wasn't annealed about it. At −1 it's the ion N³⁻ at the chosen O's site, or within 2.5 Å of it. At 0 that N has one hole, and at +1 it's bonded to a neighbouring O, wherever the two then lie. A lone N with two holes, or one that is bonded to several O, wasn't searched. A single hole counts as trapped if two atoms have at least 0.45 of its spin in r²SCAN, by Hirshfeld's moments. r²SCAN tends to spread a hole, and to distort the film too little about it. It may find none where a hybrid would, and the hybrids' single points may bind one too weakly. That, or a missed form, would make the correlation energy U too low. A formation energy has the Fermi level at the same method's conduction edge, counts N from ½N₂ and O from ½O₂ at rest, and has Kumagai and Oba's correction for a charge's images. A level (q/q′) is the Fermi level at which those charges' lowest forms tie. Unless they say otherwise, levels are counted from the same method's conduction edge in the perfect cell, with its atoms at rest, so a positive one is in the band. The valence edge is that cell's highest filled level, and a level under it means that the holes would rather be in the band. Two charges' forms may lie at different places, and what is calculated from both then includes the energy of that move. The edges are from a 2×2×2 mesh through Γ. Electrons that spread over more than a quarter of the atoms are the band's, and give no value. Atoms' charges and spins, lengths and harmonic wavenumbers are r²SCAN's, the last with all but the defect's own atoms held. A free energy adds the ideal gases, those atoms' modes and an O₂'s spin states, less the chosen O's three modes for each O of the film that those atoms include or replace, and no other change in the film's vibrations or edges. To see whether the glass itself had relaxed, each of r²SCAN's forms was undone and relaxed, which can miss a gain. A form one hop away wasn't, and may include one. It's the end of a hop that was recorded, and others may end lower. In, Ga and Zn count as bonded to O, F or N within 2.65, 2.35 and 2.5 Å, and to Cl within 0.35 more. Two anions are bonded within 2.1 Å, or 2.3 with Cl. A metal's count of O leaves out an added O₂. Its bond to O is broken or made if it passes that length by 0.15 Å on both sides. Coordinates are in Å from the middle of the defect's anions, or from the O that has most of a lone hole, as are a form's distances to the chosen site and to other forms. The film's change leaves out any atom that is added or taken out, with its bonds.", "film's_making": "The film is modelled by 8 cubic, periodic and stoichiometric cells of 168 atoms, with no surface and no hydrogen of their own. A learned potential cooled each from a melt, at 270 K/ps from 1,900 to 700 K, at no pressure. r²SCAN relaxed the cells to zero pressure, though a cube keeps a shear stress of about 1 GPa, and aged them: it put a vacancy (neutral, and +2) or a proton at each O, or a hydride beside each metal atom, relaxed, undid that and relaxed again, and kept any form that was over 0.04 eV lower with no O–O or metal–metal bond. A wider search can still find lower ones. A sputtered or ALD film isn't made so, and its structure may differ.", "known_errors": "At 30 sites of ten such defects in three compositions, r²SCAN's search was repeated with up to twice the starts and other random shakes. Of their 55 forms, 51 kept their energy within 0.05 eV. The other four differed by 0.3 to 0.5 eV (20 to 35% of r²SCAN's mean gap), two each way, so a search can miss a lower form. In cells four times as large, relaxed again in r²SCAN at the lower cutoff and with no new search, 55 formation energies moved by 0.13 eV, and 39 levels by 0.12 (root mean squares; both about 9% of that gap). Those of charged added O, of two holes and of two trapped electrons moved by up to 0.5. At the same structures, 16 r²SCAN levels differed in VASP by 0.04 eV, and 47 formation energies by 0.08 (root mean squares; 3 and 6% of that gap). From each method's conduction edge, 27 two-electron levels of added O, and of N, F or Cl in an O's place, lay on average 0.60 eV higher in r²SCAN than in the RPA with G₀W₀'s edge, and 0.42 higher in HSE06 (20 and 14% of G₀W₀'s gap). DD-PBE0's and HISS's differed from the RPA's by 2 and 4% of it (root mean squares).", "lab_check": "No energy or level of this defect in an amorphous film was compared with a measurement, so those and their trends with composition are unchecked. In crystals, the enthalpies of making Zn₃N₂, GaN and InN from their metals' oxides and N₂, with O₂ given off, were compared with measured ones, at 298 K and with r²SCAN's harmonic modes. HSE06's were 8% too low (0.39 eV for each N; a root mean square), which misses our bar of 0.2 eV, DD-PBE0's 8%, r²SCAN's 6% and HISS's 3%. HSE06's changes between metals were off by 22% of the measured changes, within our bar of 50%. In crystalline ZnO, the (0/−1) level's depth under the conduction edge was compared with a measured optical threshold. HSE06's was 45% too shallow (0.95 eV), which misses our bar of 0.3 eV, r²SCAN's 72%, DD-PBE0's 30% and HISS's 27%, though a threshold can overstate a level's depth. There HSE06 puts most of the neutral form's hole on N, as is observed. The level's change between oxides is unchecked. HSE06's gap of amorphous InGaZnO₄ is 21% under measured ones, and DD-PBE0's and HISS's are 8 to 9% over.", "cell": {"atoms": "In24 Ga24 Zn24 O96", "side_Å": 12.96, "film's_density_g/cm³": 5.75}, "site": "cell 8, site 125 (InZn3), an O that was chosen at random, apart from its cell's others", "that_O_in_the_perfect_film": {"its_metals_(and_how_many_O_each_has)": "Zn at 1.89 Å (4 O), Zn at 1.95 Å (4 O), Zn at 2.10 Å (5 O), In at 2.17 Å (6 O)", "Bader_charge_e": -1.29, "electron's_potential_energy_over_the_mean_at_O_eV": -0.12, "atoms_within_3.5_Å_of_it_xyz": "O 0.00 0.00 0.00; Zn -0.04 1.39 1.28; Zn -1.80 -0.64 -0.38; Zn 1.46 0.96 -1.17; In 0.92 -1.91 -0.44; O 2.55 -0.70 -0.81; O -1.10 -2.40 -1.03; O -0.29 2.24 -1.80; O -1.41 0.66 2.70; O 1.72 2.74 -0.37; O -2.97 0.69 -1.33; O 1.56 -2.58 1.40; O -3.07 -1.34 0.88; O -0.50 3.24 1.15"}, "cell's_gap_eV": {"r²SCAN": 1.33, "HSE06": 2.42, "DD-PBE0": 3.39, "HISS": 3.34, "HSE06, relaxed": 2.45}, "calculated_static_permittivity_in_the_correction": 12.3, "charges": [{"charge": "+1", "starting_structures": "33", "it_is": "N bonded to an O", "bonds": ["O–N at 1.540 Å"], "its_anions": [{"atom": "O", "its_metals_(and_how_many_O_each_has)": "Ga at 1.89 Å (5 O), Ga at 2.20 Å (5 O)", "Bader_charge_e": -0.92}, {"atom": "N", "its_metals_(and_how_many_O_each_has)": "Zn at 1.94 Å (3 O), Zn at 1.97 Å (3 O), Zn at 2.03 Å (3 O)", "Bader_charge_e": -0.89}], "from_the_chosen_site_Å": 1.57, "film's_change": {"furthest_move": "O by 0.71 Å", "move_over_0.5_Å": "1 O", "bonds_broken": "2 Zn–O"}, "atoms_within_3.5_Å_xyz": "O -0.19 0.60 -0.44; N 0.19 -0.60 0.44; Zn 2.11 -0.36 -0.18; Zn 0.25 0.26 2.17; Zn -1.39 -1.78 0.49; Ga -1.45 0.37 -1.82; Ga 0.53 2.54 0.30; O 2.14 1.59 0.11; O -2.71 -0.60 -0.51; O 0.05 2.19 2.02; Zn 1.48 1.19 -2.50; O -1.45 -1.37 -2.66; O 2.57 -0.42 -2.11; O -1.01 3.20 -0.52; O -0.24 1.00 -3.25", "its_own_atoms'_wavenumbers_cm⁻¹": [758, 631, 521, 514, 305, 210], "highest_filled_Kohn–Sham_level,_where_it's_over_the_valence_edge_and_lies_at_the_defect,_from_the_conduction_edge_eV": {"HSE06, relaxed": -2.21}, "formation_energy_eV": {"r²SCAN": 5.18, "HSE06": 5.34, "DD-PBE0": 5.79, "HISS": 5.9, "HSE06, relaxed": 5.35}, "of_which_the_images'_correction_in_r²SCAN_eV": 0.12, "to_add_for_a_free_energy_eV": {"against": "1 bar of N₂ and 0.2 bar of O₂", "100 °C": -0.07}}, {"charge": "0", "starting_structures": "7, of which 1 shared their charge with a band, or had no bond to hold it", "its_anions": [{"atom": "N", "its_metals_(and_how_many_O_each_has)": "Zn at 1.89 Å (3 O), Zn at 1.94 Å (3 O), Zn at 2.11 Å (4 O), In at 2.25 Å (5 O)", "Bader_charge_e": -1.17, "spin": 0.7}], "atoms_with_at_least_0.1_of_the_hole's_spin": [{"atom": "N", "its_metals_(and_how_many_O_each_has)": "Zn at 1.89 Å (3 O), Zn at 1.94 Å (3 O), Zn at 2.11 Å (4 O), In at 2.25 Å (5 O)", "Bader_charge_e": -1.17, "spin": 0.7, "is_the_defect's_own_atom": true}], "from_the_chosen_site_Å": 0.08, "film's_change": {"furthest_move": "Zn by 0.14 Å"}, "atoms_within_3.5_Å_xyz": "N 0.00 0.00 0.00; Zn -0.05 1.38 1.28; Zn -1.79 -0.69 -0.33; Zn 1.58 0.87 -1.09; In 0.92 -1.98 -0.55; O -0.28 2.10 -1.74; O 2.62 -0.81 -0.80; O -1.14 -2.47 -1.07; O -1.45 0.64 2.74; O 1.77 2.72 -0.44; O 1.47 -2.60 1.37; O -2.97 0.61 -1.33; O -0.43 3.24 1.15; O -3.07 -1.42 0.90", "formation_energy_eV": {"r²SCAN": 4.41, "HSE06": 4.57, "DD-PBE0": 4.59, "HISS": 4.69, "HSE06, relaxed": 4.57}}, {"charge": "−1", "starting_structures": "25", "it_is": "a nitride ion", "its_anions": [{"atom": "N", "its_metals_(and_how_many_O_each_has)": "Zn at 1.86 Å (3 O), Zn at 1.93 Å (3 O), Zn at 1.93 Å (3 O), In at 2.04 Å (3 O)", "Bader_charge_e": -1.52}], "from_the_chosen_site_Å": 0.16, "film's_change": {"furthest_move": "O by 1.21 Å", "move_over_0.5_Å": "2 O", "bonds_broken": "2 In–O and 2 Zn–O", "bonds_made": "1 In–O and 1 Ga–O"}, "atoms_within_3.5_Å_xyz": "N 0.00 0.00 0.00; Zn -0.02 1.38 1.25; Zn 1.06 0.92 -1.33; Zn -1.76 -0.66 -0.46; In 0.86 -1.85 -0.05; O -0.92 -2.47 -1.18; O -0.43 2.26 -1.92; O 1.61 2.65 -0.47; O -1.52 0.61 2.71; O 2.19 -1.72 -1.61; O -3.05 0.59 -1.43; O -0.54 3.22 1.13; O -3.08 -1.46 0.75", "its_own_atoms'_wavenumbers_cm⁻¹": [753, 571, 478], "highest_filled_Kohn–Sham_level,_where_it's_over_the_valence_edge_and_lies_at_the_defect,_from_the_conduction_edge_eV": {"HSE06": -2.12, "DD-PBE0": -3.08, "HISS": -2.94, "HSE06, relaxed": -2.14}, "formation_energy_eV": {"r²SCAN": 3.57, "HSE06": 3.35, "DD-PBE0": 2.97, "HISS": 3.15, "HSE06, relaxed": 3.32}, "of_which_the_images'_correction_in_r²SCAN_eV": 0.06, "to_add_for_a_free_energy_eV": {"against": "1 bar of N₂ and 0.2 bar of O₂", "100 °C": -0.04}}], "between_the_charges'_forms_in_r²SCAN_Å": {"+1 and 0": 1.5, "+1 and −1": 1.5, "0 and −1": 0.1}, "levels_from_the_conduction_edge_eV": {"(+1/−1)": {"r²SCAN": -0.8, "HSE06": -0.99, "DD-PBE0": -1.41, "HISS": -1.37, "HSE06, relaxed": -1.02}, "(+1/0)": {"r²SCAN": -0.76, "HSE06": -0.77, "DD-PBE0": -1.2, "HISS": -1.21, "HSE06, relaxed": -0.79}, "(0/−1)": {"r²SCAN": -0.84, "HSE06": -1.22, "DD-PBE0": -1.63, "HISS": -1.54, "HSE06, relaxed": -1.25}}, "those_levels_over_the_valence_edge_eV": {"(+1/−1)": {"r²SCAN": 0.53, "HSE06": 1.42, "DD-PBE0": 1.98, "HISS": 1.96, "HSE06, relaxed": 1.43}, "(+1/0)": {"r²SCAN": 0.57, "HSE06": 1.64, "DD-PBE0": 2.2, "HISS": 2.13, "HSE06, relaxed": 1.66}, "(0/−1)": {"r²SCAN": 0.49, "HSE06": 1.2, "DD-PBE0": 1.77, "HISS": 1.8, "HSE06, relaxed": 1.2}}, "correlation_energy_U,_the_second_electron's_level_less_the_first's_eV": {"r²SCAN": -0.08, "HSE06": -0.45, "DD-PBE0": -0.43, "HISS": -0.33, "HSE06, relaxed": -0.46}, "stablest_of_these_charges_at_the_conduction_edge,_before_any_hop": {"r²SCAN": "−1", "HSE06": "−1", "DD-PBE0": "−1", "HISS": "−1", "HSE06, relaxed": "−1"}, "those_methods_agree_on_it": true, "formation_energy_of_this_site's_bare_vacancy,_before_any_settling_elsewhere,_by_charge_eV": {"+2": {"r²SCAN": 3.71, "HSE06": 3.86, "DD-PBE0": 4.68, "HISS": 4.68, "HSE06, relaxed": 3.95}, "0": {"r²SCAN": 3.5, "HSE06": 3.25, "DD-PBE0": 3.3, "HISS": 3.59, "HSE06, relaxed": 3.24}}, "energy_of_filling_it_from_½N₂,_with_electrons_at_the_conduction_edge_eV": {"from charge 0 to −1": {"r²SCAN": 0.07, "HSE06": 0.11, "DD-PBE0": -0.33, "HISS": -0.44, "HSE06, relaxed": 0.08}, "from charge +2 to −1": {"r²SCAN": -0.13, "HSE06": -0.51, "DD-PBE0": -1.72, "HISS": -1.53, "HSE06, relaxed": -0.63}}, "note_on_the_runs": "A run of rough relaxations has up to four, with the time of all and the steps of the longest.", "run_times": ["rough r²SCAN relaxations of a search, in our DFT code, 26 runs (168 atoms): 92 to 2,434 s each on 4 vCPUs (AMD EPYC, Intel Xeon).", "relaxations with a learned potential, and not DFT, 2 runs (168 atoms): 7 to 8 s each on one shared H100.", "r²SCAN relaxation and single point, in our DFT code, 4 runs (168 atoms): 160 to 569 s each on 8 vCPUs (AMD EPYC, Intel Xeon).", "single points in HSE06, DD-PBE0, HISS, with the search for lower states, in our DFT code, 3 runs (168 atoms): 56 to 114 s each on one H100.", "HSE06 relaxation and single point, in our DFT code, 3 runs (168 atoms): 25 to 47 s each on one H100.", "r²SCAN force constants by finite differences, in our DFT code, 3 runs (168 atoms): 230 to 743 s each on 8 vCPUs (AMD EPYC, Intel Xeon).", "the molecule N₂ in each method, with its modes, in our DFT code (2 atoms): 132 s on 8 vCPUs (AMD EPYC).", "the molecule O₂ in each method, in our DFT code (2 atoms): 69 s on one H200.", "rough r²SCAN relaxations of a search, in our DFT code (168 atoms): 49 s on 8 vCPUs (AMD EPYC).", "single points in HSE06, DD-PBE0, HISS, with the search for lower states, in our DFT code (168 atoms): 39 s on one H200.", "HSE06 relaxation and single point, in our DFT code (168 atoms): 20 s on one H200.", "single points in r²SCAN, HSE06, DD-PBE0, HISS, with the search for lower states, in our DFT code (168 atoms): 117 s on one H200.", "single points in HSE06, with the search for lower states, in our DFT code (168 atoms): 37 s on one H200."]}